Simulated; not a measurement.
{"formula": "BaCo2Sn2O7", "space_group": "C2/m", "property": "orbital make-up of the electronic states", "method": {"name": "r²SCAN+U (U = 2.3 eV on Co), with Löwdin's projections of the states", "program": "our DFT code", "known_error": "In our tests on eleven compounds of Cr to Ni, VASP's U, which acts on other orbitals than our DFT code's, gave the d states 1 to 9 points more of the valence edge, in one made the lowest empty state another band's, and moved the d states' centre up by up to 0.4 eV and the anion's p down by up to 0.6 in the five where those were compared, while another choice of orbitals often changes a share by 10 to 60% of itself."}, "notes": ["Our DFT code projects the states on free atoms' orbitals, made orthogonal by Löwdin's method, and our own script averages over energy, so counts and shares are approximate.", "A shell's centre is the mean energy of the middle 80% of its filled states, over all its element's atoms, and its marks are the means around their 10% and 90% points. Its count includes its share of the bonds, so a formally empty shell has one too.", "What a shell has below the lowest energy that is counted, as in the 2s bands of N, O and F, is left out, so its count can be short.", "Energies are from the valence-band top, and states are counted down to −12 eV, or −17 for Ba 5p and Sn 5s. A shell may have gaps between its marks, so its centre is a mean and needn't be a level. Weight in a distant band can pull a mark far out, and the centre too.", "The U lowers the filled states of the shell that it acts on and raises the empty ones, so these figures depend on its size.", "The shares of the highest filled and the lowest empty state are means over any states that are degenerate with them. Those within 0.3 eV can differ, since a flatter band nearby can outweigh that state.", "The rest of the states lies in shells that aren't named, such as most elements' outer s, or in no orbital, as between the atoms. At the lowest empty state it is so large that the named shells are a poor description. Most metals' empty p shells aren't projected on, so their neighbours' counts and shares take in part of that weight.", "The empty d shell of Ba is projected on for the shares, and not for the counts.", "The d shell of Ba is wide enough to take in part of the neighbours' states, so its weight in the filled states can be too high.", "These states are calculated without spin–orbit coupling, which would split Ba 5p and Sn 5p.", "The remaining notes are on the crystal's structure and ground state.", "In our tests on oxides, the gap in r²SCAN with a U missed measured ones by 0.5 eV on average, and was about as often too wide as too narrow.", "r²SCAN+U can choose the wrong magnetic order, or give one to a crystal that really has none.", "With a U, an order of the d orbitals can distort a crystal far more than it really does."], "caution": "The crystal's structure or ground state is in some doubt; see the notes after the results.", "structure": {"cell": {"a": 5.888, "b": 5.899, "c": 9.079, "beta": 108.89}, "sites": [["Ba", "2a", 0, 0, 0], ["Co", "4h", 0, 0.2476, 0.5], ["Sn", "4i", 0.3827, 0, 0.7651], ["O", "2b", 0, 0.5, 0], ["O", "4i", 0.2668, 0, 0.5269], ["O", "8j", 0.1266, 0.2485, 0.7565]], "relaxed_in": "r²SCAN+U (U = 2.3 eV on Co)", "starting_structure": "a calculated one from the Alexandria database"}, "values": {"filled_shells": {"Ba 5p": {"electrons_per_atom": 5.9, "centre_eV": -11.28, "lower_mark_eV": -11.5, "upper_mark_eV": -10.4}, "Co 3d": {"electrons_per_atom": 7.2, "centre_eV": -2.61, "lower_mark_eV": -5.4, "upper_mark_eV": -0.4}, "Sn 5s": {"electrons_per_atom": 0.6, "centre_eV": -7.27, "lower_mark_eV": -8.7, "upper_mark_eV": -4.2}, "Sn 5p": {"electrons_per_atom": 0.9, "centre_eV": -4.76, "lower_mark_eV": -7.1, "upper_mark_eV": -2.5}, "O 2p": {"electrons_per_atom": 5.2, "centre_eV": -2.94, "lower_mark_eV": -6.0, "upper_mark_eV": -1.0}}, "shares_within_0.3_eV_of_the_valence_band_top_percent": {"Co 3d": 61, "O 2p": 37, "the rest": 1}, "shares_within_0.3_eV_of_the_conduction_band_bottom_percent": {"Sn 5s": 47, "O 2p": 16, "Sn 5p": 1, "the rest": 36}, "shares_of_the_highest_filled_state_percent": {"Co 3d": 56, "O 2p": 42, "the rest": 1}, "shares_of_the_lowest_empty_state_percent": {"Sn 5s": 47, "O 2p": 12, "the rest": 41}}, "ground_state": {"method": "r²SCAN+U", "program": "our DFT code", "energy_above_hull_meV_per_atom": 49, "magnetic_order": "antiferromagnetic"}, "notes_on_the_results": {"notes": ["The highest energy at which Ba 5p holds most of the states is −11.12 eV, and the next band begins 1.90 eV above that.", "The remaining notes are on the crystal's structure and ground state.", "The crystal's structure is within 0.1 Å of space group I4/mmm.", "The crystal's relaxation began in space group I4/mmm with 12 atoms in the primitive cell, and didn't keep that symmetry.", "The electrons with a U may settle in several states, and this is the lowest that a search found in this cell."]}, "run_times": {"this_property": ["Our DFT code, r²SCAN+U single point with density of states, 2 runs (24 atoms, 75 k-points, 700-point k-mesh for the density of states, spin-polarised): 2.0 to 2.1 min each on 16 vCPUs (AMD EPYC).", "Of these, the runs added for the analysis of the shells (methods run: r²SCAN+U) used 34 vCPU-minutes.", "Of these, the runs added for the analysis of the band edges (methods run: r²SCAN+U) used 31 vCPU-minutes.", "A calculation may also rest on runs that weren't added for it."]}}